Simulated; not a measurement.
{"formula": "PbWO4", "space_group": "I4_1/a", "property": "relaxed structure and ground state", "method": {"name": "SCAN", "program": "VASP 6.6.1", "in_general": "The crystal is relaxed with density functional theory in VASP, a plane-wave PAW code, using SCAN, a meta-GGA functional, with spin. DFT starts from a learned potential's guess (PET-MAD or PET-OMat) where that lies near the starting structure, and from the starting structure too where the guess goes far. A few collinear magnetic orders are tried wherever a moment survives, and the relaxation keeps the starting symmetry unless such an order lowers it. All this is at 0 K, for perfectly ordered crystals, without zero-point energy, spin–orbit coupling, a Hubbard U or long-range dispersion forces. VASP gives the energies, forces and stresses, and our own optimiser moves the atoms and the cell, with the stress corrected for the finite cutoff.", "caveats": ["Spin–orbit coupling, which is left out, may narrow this gap. In our tests on 186 insulators with lead, pooled over methods from PBE and r²SCAN to hybrids and G₀W₀, it took 0.3 eV off the gap in the median, and up to 1.4."]}, "values": {"volume_Å3_per_atom": 14.92, "density_g_per_cm3": 8.44, "formation_energy_eV_per_atom": -2.037, "band_gap_eV": 3.67, "least_direct_gap_eV": 3.79, "magnetic_order": "none"}, "structure": {"origin_choice": 2, "cell": {"a": 5.462, "c": 12.007}, "sites": [["Pb", "4a", 0, 0.25, 0.125], ["W", "4b", 0, 0.25, 0.625], ["O", "16f", 0.1427, 0.0186, 0.7072]], "relaxed_in": "SCAN", "starting_structure": "a measured one from the Crystallography Open Database", "before_relaxation": {"space_group": "I4_1/a", "origin_choice": 2, "cell": {"a": 5.432, "c": 12.048}, "sites": [["Pb", "4a", 0, 0.25, 0.125], ["W", "4b", 0, 0.25, 0.625], ["O", "16f", 0.1416, 0.0158, 0.7092]]}}, "measured": ["Measured at 290 K: a = 5.432 Å and c = 12.048 Å (Chipaux et al., Journal of Alloys and Compounds, 2001; COD 9009813). The relaxed volume is 0.8% larger. In the measured cell, the relaxed fractional coordinates put every atom within 0.03 Å of its measured place."], "notes_on_the_results": {"notes": ["Relaxed PbWO₄: space group I4_1/a, 12 atoms in the primitive cell, 14.92 Å³ per atom, 8.44 g/cm³", "Neighbours: Pb has 8 O (4 at 2.61 and 4 at 2.63 Å) [PbO₈ triangular dodecahedron]. W has 4 O at 1.78 Å [WO₄ tetrahedron]. O has 1 W at 1.78 Å and 2 Pb at 2.61 and 2.63 Å. The shortest Pb–W distance is 3.86 Å.", "Formation energy: −2.037 eV per atom, from fcc Pb (space group Fm-3m), bcc W (space group Im-3m) and O₂ molecules.", "Magnetism: no moments survive from a start with parallel spins.", "Band gap (SCAN): 3.67 eV, indirect, from a point near k = (0.33, 0.39, 0) to a point near k = (0.47, 0.01, 0). The least direct gap is 3.79 eV, at a point near k = (0.46, 0.01, 0). Spin–orbit coupling, which is left out, may narrow this gap. In our tests on 186 insulators with lead, pooled over methods from PBE and r²SCAN to hybrids and G₀W₀, it took 0.3 eV off the gap in the median, and up to 1.4. Here k is in the reciprocal axes of the conventional cell."]}, "run_times": {"this_calculation": ["VASP, SCAN single point (12 atoms, 32 k-points, spin-polarised, light settings): 2.8 min on 4 vCPUs (Intel Xeon).", "The learned potential PET-OMat, finite-difference Hessian to precondition DFT's relaxation, 2 runs (12 atoms): 10 to 12 s each on 4 vCPUs.", "VASP, SCAN relaxation (12 atoms, 32 k-points, 5 steps): 7.7 min on 4 vCPUs (Intel Xeon).", "VASP, SCAN relaxation (12 atoms, 128 k-points, 3 steps): 4.4 min on 16 vCPUs (Intel Xeon).", "VASP, SCAN single point with band energies (12 atoms, 75 k-points, bands at 86 k-points): 4.3 min on 16 vCPUs (Intel Xeon).", "Together these used 3.0 vCPU-hours."]}}